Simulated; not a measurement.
{"formula": "La2Pt4AuSn3", "space_group": "P-4m2", "property": "orbital make-up of the electronic states", "method": {"name": "r²SCAN, with Löwdin's projections of the states", "program": "our DFT code", "known_error": "In our tests on 61 crystals, our DFT code and VASP agreed within 0.05 eV on a centre and 1 point on a share nine times in ten, but another choice of orbitals often changes a share by 10 to 60% of itself, and typically moves a centre by 0.1 eV, or by 0.3 for an early metal's d and 0.7 for a metal's p."}, "notes": ["Our DFT code projects the states on free atoms' orbitals, made orthogonal by Löwdin's method, and our own script averages over energy, so counts and shares are approximate.", "A shell's centre is the mean energy of the middle 80% of its filled states, over all its element's atoms, and its marks are the means around their 10% and 90% points. Its count includes its share of the bonds, so a formally empty shell has one too.", "Energies are from the Fermi level, and states are counted down to −12 eV, or −17 for La 5d, Sn 5s and Sn 5p. A shell may have gaps between its marks, so its centre is a mean and needn't be a level. Weight in a distant band can pull a mark far out, and the centre too.", "Densities of states are of both spins, and are converged to about 5%, except beside narrow peaks and in dips. Those at the Fermi level are averaged over about 0.1 eV, so beside a steep edge they take in its tail.", "The rest of the states lies in shells that aren't named, such as most elements' outer s, or in no orbital, as between the atoms. Most metals' empty p shells aren't projected on, so their neighbours' counts and shares take in part of that weight.", "The d shell of La is wide enough to take in part of the neighbours' states, so its weight in the filled states and at the Fermi level can be too high.", "The f shell of La is empty in the free atom, so its count is mixed in from other states, and its weight in the filled states and at the Fermi level depends much on the projection.", "These states are calculated without spin–orbit coupling, which would split Au 5d, Pt 5d and Sn 5p."], "values": {"filled_shells": {"La 5d": {"electrons_per_atom": 2.0, "centre_eV": -2.57, "lower_mark_eV": -6.9, "upper_mark_eV": -0.3}, "La 4f": {"electrons_per_atom": 0.2, "centre_eV": -1.87, "lower_mark_eV": -4.9, "upper_mark_eV": -0.2}, "Pt 5d": {"electrons_per_atom": 9.1, "centre_eV": -3.35, "lower_mark_eV": -5.1, "upper_mark_eV": -1.7}, "Au 5d": {"electrons_per_atom": 9.6, "centre_eV": -4.51, "lower_mark_eV": -5.6, "upper_mark_eV": -2.1}, "Sn 5s": {"electrons_per_atom": 1.4, "centre_eV": -7.98, "lower_mark_eV": -9.5, "upper_mark_eV": -2.3}, "Sn 5p": {"electrons_per_atom": 2.8, "centre_eV": -3.41, "lower_mark_eV": -5.8, "upper_mark_eV": -0.5}}, "states_at_the_fermi_level_per_eV_per_atom": 0.49, "mean_states_per_eV_per_atom_in_ranges_from_the_fermi_level": {"−1.5 to 0 eV": 0.52, "−0.3 to 0 eV": 0.57, "0 to 0.3 eV": 0.46, "0 to 1.5 eV": 0.48}, "shares_at_the_fermi_level_percent": {"Sn 5p": 29, "La 5d": 28, "Pt 5d": 24, "La 4f": 3, "Au 5d": 2, "Sn 5s": 2, "the rest": 10}, "states_at_the_fermi_level_per_eV_per_atom_of_its_element": {"La 5d": 0.68, "La 4f": 0.083, "Pt 5d": 0.29, "Au 5d": 0.12, "Sn 5s": 0.036, "Sn 5p": 0.48}}, "structure": {"cell": {"a": 4.544, "c": 10.857}, "sites": [["La", "2g", 0, 0.5, 0.2574], ["Pt", "1a", 0, 0, 0], ["Pt", "1b", 0.5, 0.5, 0], ["Pt", "2g", 0, 0.5, 0.6367], ["Au", "1c", 0.5, 0.5, 0.5], ["Sn", "1d", 0, 0, 0.5], ["Sn", "2g", 0, 0.5, 0.8737]], "relaxed_in": "r²SCAN", "starting_structure": "a calculated one from the Alexandria database"}, "ground_state": {"method": "r²SCAN", "program": "our DFT code", "energy_above_hull_meV_per_atom": 59, "magnetic_order": "none"}, "notes_on_the_results": {"notes": ["Within 1.5 eV of the Fermi level the density of states, per eV and atom and averaged over about 0.1 eV, is highest (0.67) at −0.60 eV. Within 1.5 eV of the Fermi level it is lowest (0.39) at −1.30 eV."]}, "run_times": {"this_property": ["Our DFT code, r²SCAN single point with density of states (10 atoms, 256 k-points, 1,350-point k-mesh for the density of states): 38 s on 16 vCPUs (AMD EPYC)."]}}